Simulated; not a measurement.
{"property": "how strain changes a hop's barrier", "host": "bixbyite In2O3", "formula": "In2O3", "defect": "Fe on a site of In paired with a vacancy of In", "symbol": "Fe_In–v_In", "method": "Plane-wave PAW DFT, in a supercell of 160 sites with one k-point away from Γ, Gaussian smearing of 0.01 eV and no symmetry, at 0 K and without vibrations, dispersion or spin–orbit coupling. The starts are the lowest form and the highest saddle of the lowest path for long-range travel that a search with elastic bands had found in r²SCAN, without strain and with an older build. That path keeps the vacancy within 5.0 Å of the guest. r²SCAN relaxed the atoms to 0.005 eV/Å without strain, and to 0.01 at each strain of the series. The saddle, to twice those forces, came from a minimum-mode search that tested its curvature and order once but not its ends, and was mostly followed by relaxations across that mode and our own Newton steps along it. HSE06 and PBEsol each moved the atoms again, without strain. Each method has its own lattice and elastic constants, and its cutoff's middle is 570 eV in r²SCAN, 510 eV in HSE06 and 510 eV in PBEsol. Each relaxed cell was searched for lower electronic states, with an open shell's net spin held. A strained one starts from the unstrained structure and magnetic order, so another form may come lower under strain. Dipoles come from the stress less the perfect supercell's, averaged over the defect's own symmetry. Charged formation energies have Kumagai and Oba's correction, with r²SCAN's static permittivity and its slope in the strain. Their dipoles take the band edge's own slope, in place of the program's estimated offset. A barrier is a plain difference of energies.", "known_error": "This kind missed its check against measurements. The main methods missed five measured migration volumes, all small, by 93% of their mean size on average. Only one was in a host with a gap, germanium, where r²SCAN has the right sign but over twice the size. No saddle's anisotropy was checked. A migration volume can depend on the supercell's size, mostly in oxides and Ge. In r²SCAN a larger supercell changed 13 of 77 migration volumes by over 10% and 0.5 Å³, with a median of 19% among those. Ten of them were among the 32 in oxides, and two among the five in Ge.", "definitions": "Strain and stress are positive in tension. The conventional cell's a lies along x and its b in the plane of x and y, and tensors are listed as xx, yy, zz, yz, xz and xy. The elastic dipole is minus the formation energy's slope in the strain, with the atoms' chemical potentials fixed. The relaxation volume is that energy's slope in the pressure, where 1 Å³ is 6.24 meV/GPa. It's the crystal's change of volume at a fixed number of sites. An atom's listed neighbours are only its nearest, and may leave out bonds that are over about a tenth longer. So these volumes and the series leave out the new site that a vacancy's atom may take elsewhere, which its formation volume and enthalpy would include. A charged defect's values depend on where its electrons go, and have the Fermi level tied to the valence band's top unless they name the conduction band. Where a strain splits either edge, dipoles and slopes take its mean. The barrier is the saddle's energy over the lowest form's, which needn't lie beside it, and leaves out the defect's formation. The migration dipole is the saddle's less the mean over the lowest form's orientations, and a positive migration volume means that pressure raises the barrier. Under biaxial strain the crystal is a film on the named plane with a free face, and under uniaxial stress a bar along the named direction with free sides, both by linear elasticity. Slopes are for the printed orientation under each equivalent plane or direction. The series takes at each sign the one that lowers the energy most, as if the defect could turn, and does so for the form and the saddle separately, so it gives the easiest copy of this hop, which needn't be enough for long-range travel. The barrier's slopes hold only while a strain splits the lowest form's orientations by less than kT.", "notes": ["Another saddle on the path lay within 0.15 eV of this one, and could become the highest under strain.", "Another form lay within 0.15 eV of the lowest, and could fall below it under strain.", "This charge needn't be the stable one at a given Fermi level.", "All the methods share a supercell and k-point that needn't have the host's symmetry. Where an unpaired electron has nearly equal orbitals to choose from, that can pick one or turn the dipole.", "In r²SCAN the correction for the charge's images gives +3 Å³ of the relaxation volume of the lowest form, which is less sure for that.", "In r²SCAN the correction for the charge's images gives +3 Å³ of the relaxation volume of the saddle, which is less sure for that."], "host_crystal": {"space_group": "Ia-3", "a_b_c_Å": {"r²SCAN": [10.157, 10.157, 10.157], "HSE06": [10.139, 10.139, 10.139], "PBEsol": [10.161, 10.161, 10.161]}, "volume_per_atom_Å3": {"r²SCAN": 13.1, "HSE06": 13.03, "PBEsol": 13.11}, "bulk_modulus_GPa": {"r²SCAN": 169, "HSE06": 171, "PBEsol": 159}, "elastic_constants_in_r²SCAN_GPa": {"C11": 254, "C12": 127, "C44": 65}, "band_gap_eV": {"r²SCAN": 1.67, "HSE06": 2.64, "PBEsol": 1.04}, "gap_under_pressure_meV_per_GPa": {"r²SCAN": 33.7, "HSE06": 37.1, "PBEsol": 33.1}}, "lowest_form": {"charge": -3, "net_spin_μB": 5, "structure_in_r²SCAN": {"point_group_within_0.04_Å": "1", "in_words": "One Fe has 1 O at 1.86 Å and 3 O at 2.04 to 2.12 Å, and lies on a site of In, which in the perfect crystal has 6 neighbours at a mean 2.19 Å. A site of In, which in the perfect crystal has 6 neighbours at a mean 2.18 Å, is empty, with 6 O at 2.42 to 2.58 Å from its middle. The host's other largest moves are O by 0.41 Å. The largest moments, in μB, are 4.10 on Fe, 0.26 on O, 0.12 on O and 0.11 on O.", "nearest_atoms_Å": ["Fe 1.27 0.02 1.42", "O 0.46 1.09 0.14", "O 2.35 -0.95 0.00", "O -0.19 -1.29 2.17", "O 2.79 1.28 2.20", "O -0.13 1.44 -2.98", "O -2.71 1.58 -0.27", "O -2.43 -1.48 0.17", "O 0.19 -1.62 -2.58", "O -2.88 -1.18 -2.90"]}, "Bader_charges_and_volumes_in_r²SCAN": "Fe +1.83 e and 8.8 Å³; the perfect host's In +1.96 e and 12.3 Å³; the perfect host's O -1.30 e and 13.6 Å³", "elastic_dipole_eV": {"r²SCAN": [1.7, 1.0, 2.1, -1.7, 2.6, -1.7], "HSE06": [3.3, 2.5, 3.7, -1.6, 2.5, -1.4], "PBEsol": [0.9, 0.2, 1.3, -1.3, 2.0, -1.5]}, "relaxation_volume_Å3": {"r²SCAN": 1.5, "HSE06": 3.0, "PBEsol": 0.8}, "relaxation_volume_with_the_Fermi_level_at_the_conduction_band_Å3": {"r²SCAN": -14.7, "HSE06": -14.9, "PBEsol": -15.1}}, "saddle": {"charge": -3, "net_spin_μB": 5, "structure_in_r²SCAN": {"point_group_within_0.04_Å": "1", "in_words": "One Fe has 5 O at 1.94 to 2.09 Å and 1 O at 2.25 Å, and lies 0.21 Å from a site of In, which in the perfect crystal has 6 neighbours at a mean 2.18 Å. One In lies between the sites, with 3 O at 1.96 to 2.09 Å. A site of In, which in the perfect crystal has 6 neighbours at a mean 2.19 Å, is empty, with 6 O at 2.19 to 2.38 Å from its middle. A site of In, which in the perfect crystal has 6 neighbours at a mean 2.19 Å, is empty, with 6 O at 2.20 to 2.52 Å from its middle. The host's other largest moves are O by 0.32 Å and O by 0.30 Å. The largest moments, in μB, are 4.11 on Fe, 0.20 on O, 0.12 on O and 0.12 on O.", "nearest_atoms_Å": ["Fe 1.30 -1.94 -0.93", "In -0.72 0.19 0.09", "O 1.95 -0.64 0.35", "O -0.26 2.09 0.00", "O 2.46 -3.29 0.03", "O 2.55 -0.96 -2.21", "O -0.07 -0.58 -1.72", "O 0.27 -3.18 -2.23", "O -2.43 -0.92 0.57", "O 0.02 -0.55 2.70", "O -0.25 -2.78 0.47", "O -2.96 1.95 0.75", "O -2.99 -0.61 -2.38", "O -2.62 2.40 -2.28", "O 2.62 1.97 3.43", "O 2.77 2.40 0.34", "O -0.46 2.43 3.04"]}, "Bader_charges_and_volumes_in_r²SCAN": "Fe +1.84 e and 8.2 Å³; In +1.88 e and 14.8 Å³", "elastic_dipole_eV": {"r²SCAN": [-2.0, 5.4, -0.3, 1.8, -4.8, 1.1], "HSE06": [-0.4, 7.5, 2.0, 2.1, -4.9, 0.5], "PBEsol": [-2.7, 4.2, -0.4, 1.7, -4.4, 1.0]}, "relaxation_volume_Å3": {"r²SCAN": 1.0, "HSE06": 2.8, "PBEsol": 0.4}, "relaxation_volume_with_the_Fermi_level_at_the_conduction_band_Å3": {"r²SCAN": -15.2, "HSE06": -15.0, "PBEsol": -15.5}}, "hop": {"largest_moves_between_its_ends": "In by (1.5, -0.7, 1.3) Å", "barrier_eV": {"r²SCAN": 1.91, "HSE06": 1.9, "PBEsol": 1.86}, "migration_dipole_eV": {"r²SCAN": [-3.5, 3.9, -1.8, 1.8, -4.8, 1.1], "HSE06": [-3.4, 4.4, -1.1, 2.1, -4.9, 0.5], "PBEsol": [-3.4, 3.5, -1.2, 1.7, -4.4, 1.0]}, "migration_volume_Å3": {"r²SCAN": -0.5, "HSE06": 0.0, "PBEsol": -0.4}, "slopes_of_the_barrier": {"meV_per_%_of_biaxial_strain": {"(0 0 1)": {"r²SCAN": -22, "HSE06": -20, "PBEsol": -12}, "(0 1 0)": {"r²SCAN": 92, "HSE06": 88, "PBEsol": 81}, "(1 0 0)": {"r²SCAN": -56, "HSE06": -67, "PBEsol": -58}}, "meV_per_%_of_strain_under_uniaxial_stress": {"[1 1 0]": {"r²SCAN": -22, "HSE06": -14, "PBEsol": -17}, "[1 -1 0]": {"r²SCAN": 7, "HSE06": 0, "PBEsol": 9}, "[1 0 -1]": {"r²SCAN": -32, "HSE06": -36, "PBEsol": -32}, "[1 0 1]": {"r²SCAN": 95, "HSE06": 95, "PBEsol": 86}, "[0 1 -1]": {"r²SCAN": 5, "HSE06": 6, "PBEsol": 3}, "[0 1 1]": {"r²SCAN": -43, "HSE06": -51, "PBEsol": -42}}}, "classical_rates_with_an_assumed_prefactor_of_1e13_per_s": {"at_400_°C": {"log10_of_hops_per_s": {"r²SCAN": -1.3, "HSE06": -1.3, "PBEsol": -0.9}, "factor_at_1_GPa_of_pressure": {"r²SCAN": 1.1, "HSE06": 1.0, "PBEsol": 1.0}, "range_of_the_methods_in_decades": 0.4}}}, "agreement_of_the_methods": "Each of the defect's volumes and slopes has 3 methods. Of the 12 that aren't close to zero, they agree on every sign, and their range is a median 17% of the largest size.", "series_in_r²SCAN": {"hydrostatic_pressure": {"volume_change_%": [-1.5, 0.0, 1.5], "pressure_GPa": [2.63, 0.0, -2.44], "lowest_form": {"mean_distance_from_Fe_to_its_2_nearest_O_Å": [1.939, 1.948, 1.956], "mean_distance_from_an_empty_site_of_In_to_its_neighbours_Å": [2.438, 2.471, 2.503]}, "saddle": {"mean_distance_from_Fe_to_its_5_nearest_O_Å": [2.027, 2.032, 2.036], "mean_distance_from_an_empty_site_of_In_to_its_neighbours_less_any_that_has_left_its_site_Å": [2.334, 2.356, 2.377]}, "barrier_eV": [1.903, 1.914, 1.917]}, "biaxial_strain_on_(0 0 1)_unless_another_is_named": {"strain_%": [-2.0, -1.0, 0.0, 1.0, 2.0], "stress_GPa": [-5.35, -2.6, 0.0, 2.47, 4.81], "volume_change_per_unit_strain": 1.0, "lowest_form": {"plane": ["(0 0 1)", "(0 0 1)", null, "(0 1 0)", "(0 1 0)"], "mean_distance_from_Fe_to_its_2_nearest_O_Å": [1.946, 1.947, 1.948, 1.958, 1.969], "mean_distance_from_an_empty_site_of_In_to_its_neighbours_Å": [2.432, 2.451, 2.471, 2.495, 2.52]}, "saddle": {"plane": ["(0 1 0)", "(0 1 0)", null, "(1 0 0)", "(1 0 0)"], "mean_distance_from_Fe_to_its_5_nearest_O_Å": [2.027, 2.03, 2.032, 2.03, 2.027], "mean_distance_from_an_empty_site_of_In_to_its_neighbours_less_any_that_has_left_its_site_Å": [2.324, 2.34, 2.356, 2.372, 2.388]}, "barrier_eV": [1.736, 1.826, 1.914, 1.85, 1.75]}, "uniaxial_stress_along_[1 1 0]_unless_another_is_named": {"strain_%": [-1.0, 0.0, 1.0], "stress_GPa": [-1.76, 0.0, 1.7], "volume_change_per_unit_strain": 0.34, "lowest_form": {"direction": ["[1 0 -1]", null, "[1 0 1]"], "mean_distance_from_Fe_to_its_2_nearest_O_Å": [1.942, 1.948, 1.95], "mean_distance_from_an_empty_site_of_In_to_its_neighbours_Å": [2.465, 2.471, 2.481]}, "saddle": {"direction": ["[1 0 1]", null, "[0 1 1]"], "mean_distance_from_Fe_to_its_5_nearest_O_Å": [2.029, 2.032, 2.031], "mean_distance_from_an_empty_site_of_In_to_its_neighbours_less_any_that_has_left_its_site_Å": [2.35, 2.356, 2.362]}, "barrier_eV": [1.851, 1.914, 1.904]}}, "run_times": ["r²SCAN relaxation and search for lower states of the perfect supercell, in the DFT code (160 atoms): 91 s on 16 vCPUs (AMD EPYC).", "r²SCAN relaxation and search for lower states, in the DFT code (159 atoms): 212 s on 16 vCPUs (Intel Xeon).", "r²SCAN relaxations and searches for lower states under strain of the perfect supercell, in the DFT code, 7 runs (160 atoms): 135 to 301 s each on 16 vCPUs (AMD EPYC).", "r²SCAN relaxations and searches for lower states under strain, in the DFT code (159 atoms): 3,742 s on 16 vCPUs (Intel Xeon).", "r²SCAN saddle search and search for lower states, in the DFT code (159 atoms): 1,043 s on 16 vCPUs (AMD EPYC).", "r²SCAN saddle searches and searches for lower states under strain, in the DFT code (159 atoms): 4,749 s on 16 vCPUs (Intel Xeon).", "HSE06 relaxation and search for lower states of the perfect supercell, in the DFT code (160 atoms): 33 s on one H200.", "HSE06 relaxation and search for lower states, in the DFT code (159 atoms): 1,508 s on 16 vCPUs (AMD EPYC).", "HSE06 saddle search and search for lower states, in the DFT code (159 atoms): 2,762 s on 16 vCPUs (AMD EPYC 9755).", "PBEsol relaxation and search for lower states of the perfect supercell, in the DFT code (160 atoms): 94 s on 8 vCPUs (AMD EPYC).", "PBEsol relaxation and search for lower states, in the DFT code (159 atoms): 361 s on 8 vCPUs (Intel Xeon).", "PBEsol saddle search and search for lower states, in the DFT code (159 atoms): 1,035 s on 8 vCPUs (Intel Xeon)."]}